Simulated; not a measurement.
{"step": "Al(N(CH3)3)* → Al* + N(CH3)3*", "face": "Ir(111)", "about": "Part of a network of reactions for the thermal atomic layer deposition of Ir on itself. The slab was cut from the crystal at rev-vdW-DF2's lattice (a = 3.859 Å), and is 11.1 Å thick, with its lowest 67% of atoms held. In rev-vdW-DF2's tests of this slab with Cl, CO and an adatom, a finer k-mesh than the energies' moved an energy of adsorption by up to 0.02 eV (1.0%), a wider cell (where the site was the same) by 0.05 eV (2.3%), and more held layers by 0.06 eV (2.9%), where the percentages are of those energies' mean size.", "method": "Plane-wave PAW DFT in our DFT code. rev-vdW-DF2 made the structures and vibrations, from starts that learned potentials proposed, and r²SCAN+rVV10, optB88-vdW and RPBE are single points on those structures. optB88-vdW is close kin to rev-vdW-DF2, so their agreement shows little, and RPBE has no dispersion, so it binds large fragments too weakly. A star marks what is adsorbed. Each fragment is alone in its cell on a clean face, where a film that grows is crowded and rough. Energies are electronic, with no zero-point energy unless they say so. The slab is Ir96, with its lowest 64 atoms held, in a cell of 1.03 nm² by 30 Å, with a dipole correction. Its k-mesh is 2×2 shifted for structures and 3×3 shifted for energies, which are extrapolated from a Gaussian smearing of 0.2 eV. Each energy had a search for lower electronic states. rev-vdW-DF2's also tested for a magnet, and the other methods have spin only where it found one. Wavenumbers are with the slab held still, so by the reduced mass the stretch of a bond to one of its atoms is too low, by up to about half where that atom is much the lighter. Reactants and products are each at their lowest found, and apart, from runs that aren't among those timed here. Atoms count as bonded within 1.22 times the sum of their covalent radii plus 0.1 Å, and hollows of different stacking aren't told apart.", "search": "The learned potential PET-MAD began 18 scans and 40 guesses with the bonds half made, and refined the lowest, which it also tried at 24 other places. Another learned potential climbed from 32 copies of the lowest tops. DFT tried 3 of the lowest paths, and a lower one may exist. Moves between sites and conformers are taken to be faster than the step. One calculator jumped between all these structures, which is the likely cause of any warning on its trajectory's energy.", "known_errors": ["Against 15 barriers of small molecules on Ru, Rh, Ir and NiAl, derived from measurements (three are those of functionals that match molecular beams, one of them RPBE), the mean absolute error was 0.41 eV (46% of the mean size) in rev-vdW-DF2, 0.50 (55%) in r²SCAN+rVV10, 0.35 (39%) in optB88-vdW and 0.16 (18%) in RPBE. On average rev-vdW-DF2 put the 7 from the gas 0.56 eV (77%) too low, the 5 splittings on the surface 0.29 eV (31%) too low and the 3 recombinations 0.28 eV (22%) too high. In rev-vdW-DF2, 29 differences between them of over 0.2 eV (0.87 on average) were 58% off, and 86% had the right sign. So rev-vdW-DF2 missed our pass mark (0.2 eV and 25%, with differences under 50% off and 85% right in sign). RPBE met it. Trends between faces are barely tested. No measured case had a halogen, a precursor or a large ligand, or was on Mo or a silicide.", "In all 26 whole reactions that were checked against tabulated enthalpies (of metal halides, carbonyls and RuO₄), all four methods put the way from the gaseous precursor to the film too far uphill, by a mean 1.6 to 1.9 eV a molecule (47% to 57% of the mean size). Their spread doesn't show this error, and how it's shared among the steps is unknown.", "A random 162 steps were searched again on PET-MAD alone, about three times as hard and from another seed. In rev-vdW-DF2 its top was over 0.1 eV lower (about 14% of a typical barrier) in 24, and that much higher in 11. Only 10 of the lower ones were converged saddles that lead to the products, and those were at most 0.5 eV lower.", "As a test of the program alone, VASP made r²SCAN+rVV10 single points on the same structures for 1099 steps of smaller fragments without spin. Its barriers differed from our DFT code's by a mean 0.004 eV (0.6% of their mean size), and by at most 0.03."], "outcome": "The top is a saddle that was converged on DFT's forces, with a negative curvature along its mode. DFT relaxations from its two sides gave the structures before and after it. Those could stop at 0.05 eV/Å, so either may be a shelf and no true minimum.", "top_above_the_reactants_eV": {"rev-vdW-DF2": 1.33, "r²SCAN+rVV10": 1.53, "optB88-vdW": 1.3, "RPBE": 1.39, "range": "0.23 eV, 17% of their mean size (0.23 eV without RPBE)"}, "reaction_energy_eV": {"rev-vdW-DF2": 0.43, "r²SCAN+rVV10": 0.46, "optB88-vdW": 0.44, "RPBE": 1.08, "range": "0.65 eV, 108% of their mean size (0.03 eV without RPBE)", "signs": "agree"}, "rates": {"about": "By transition-state theory, at kT/h over the highest in free energy of the top and the two sides, with no tunnelling, diffusion or count of equivalent paths. Where two fragments meet, a constant is per site, and is to be multiplied by both coverages. The adsorbate's atoms vibrate harmonically on a rigid slab, with imaginary modes and those under 50 cm⁻¹ raised to that, which understates the entropy of what is loosely bound.", "°C": [200, 300, 400], "forward": {"rev-vdW-DF2_zero_point_change_to_the_top_eV": -0.08, "rev-vdW-DF2_prefactor_over_the_top_at_300_°C_per_s": "1.2e+13", "log10_rate_constant_per_s": {"rev-vdW-DF2": [-0.3, 2.1, 3.8], "r²SCAN+rVV10": [-2.4, 0.3, 2.3], "optB88-vdW": [0.1, 2.4, 4.0], "RPBE": [-0.9, 1.6, 3.3], "range": [2.5, 2.1, 1.7], "range_without_RPBE": [2.5, 2.1, 1.7]}}, "backward": {"rev-vdW-DF2_zero_point_change_to_the_top_eV": -0.06, "rev-vdW-DF2_prefactor_over_the_top_at_300_°C_per_s": "1.0e+14", "log10_rate_constant_per_s": {"rev-vdW-DF2": [5.0, 6.6, 7.8], "r²SCAN+rVV10": [3.1, 5.1, 6.5], "optB88-vdW": [5.4, 7.0, 8.1], "RPBE": [11.2, 11.8, 12.2], "range": [8.1, 6.7, 5.7], "range_without_RPBE": [2.3, 1.9, 1.6]}}}, "in_rev-vdW-DF2": {"apart": {"Al(N(CH3)3)*": "Al to 3 Ir", "Al*": "Al to 3 Ir", "N(CH3)3*": "N to 1 Ir"}, "along_the_path": {"before": {"eV_against_the_top_on_the_structures_mesh": -1.31, "parting_Al1–N6_Å": 1.99, "bonded": "Al to 3 Ir"}, "top": {"eV_against_the_top_on_the_structures_mesh": 0.0, "parting_Al1–N6_Å": 3.26, "bonded": "Al to 3 Ir"}, "after": {"eV_against_the_top_on_the_structures_mesh": -0.39, "parting_Al1–N6_Å": 3.76, "bonded": "Al to 3 Ir; N to 1 Ir"}}, "at_the_top": {"bonds_to_the_slab_Å": {"Al1–Ir(s)": [2.43, 2.44, 2.49]}, "own_bonds_Å": {"C2–N6": 1.46, "N6–C7": 1.46, "N6–C11": 1.46}, "bader_charge_e": 1.42, "bader_charges_e": {"Al1": 1.41, "C2": 0.32, "N6": -0.96, "C7": 0.33, "C11": 0.33}, "work_function_eV": {"clean": 5.75, "with_it": 4.56}, "d_band_centre_of_the_bonded_atoms_when_clean_eV": -2.13, "largest_move_of_a_slab_atom_Å": 0.11, "wavenumbers_cm-1": "78i 30 39 62 96 111 159 203 255 267 285 330 375 412 417 814 1015 1022 1030 1073 1078 1156 1246 1253 1383 1388 1411 1418 1420 1424 1437 1446 1451 2823 2829 2839 2901 2959 2961 2998 3000 3006", "structure_Å": "Al1 0.00 0.00 1.85; C2 -0.45 -4.16 3.48; H3 -0.41 -4.61 4.50; H4 -1.50 -4.11 3.15; H5 0.09 -4.82 2.79; N6 0.14 -2.83 3.47; C7 -0.57 -1.96 4.40; H8 -0.12 -0.95 4.41; H9 -1.63 -1.88 4.11; H10 -0.53 -2.34 5.45; C11 1.57 -2.88 3.77; H12 2.00 -1.87 3.72; H13 2.08 -3.50 3.01; H14 1.77 -3.30 4.77; Ir(s) -0.02 1.74 0.06; Ir(s) 1.44 -0.74 0.04; Ir(s) -1.46 -0.73 0.04"}}, "run_times": ["a search for a fragment's poses with the learned potential PET-MAD (110 atoms): 1,084 s on 16 vCPUs (Intel Xeon).", "a search for a step's saddles with the learned potential PET-MAD (110 atoms): 1,879 s on 16 vCPUs (AMD EPYC).", "rev-vdW-DF2 search for a saddle and its ends in our DFT code, with the learned potential PET-MAD choosing the steps, 2 runs (110 atoms): 1,081 to 1,468 s each on 16 vCPUs (AMD EPYC).", "rev-vdW-DF2 relaxation of a slab in our DFT code (96 atoms): 58 s on 16 vCPUs (AMD EPYC).", "rev-vdW-DF2 single point on a slab in our DFT code, with a search for lower electronic states, 3 runs (96 to 110 atoms): 37 to 1,076 s each on 16 vCPUs (AMD EPYC, Intel Xeon).", "r²SCAN+rVV10 single point on a slab in our DFT code, with a search for lower electronic states, 2 runs (96 to 110 atoms): 276 to 351 s each on 16 vCPUs (AMD EPYC, Intel Xeon).", "optB88-vdW single point on a slab in our DFT code, with a search for lower electronic states, 2 runs (96 to 110 atoms): 70 to 98 s each on 16 vCPUs (AMD EPYC).", "RPBE single point on a slab in our DFT code, with a search for lower electronic states, 2 runs (96 to 110 atoms): 52 to 113 s each on 16 vCPUs (AMD EPYC, Intel Xeon).", "searches for saddles and their ends with a learned potential, and not DFT (110 atoms): 18 s on one shared H100.", "rev-vdW-DF2 force constants of an adsorbate by finite differences in our DFT code, 3 runs (110 atoms): 668 to 1,160 s each on 16 vCPUs (AMD EPYC)."]}